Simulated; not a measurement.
{"formula": "LiCr5Te8", "space_group": "F-43m", "property": "orbital make-up of the electronic states", "method": {"name": "r²SCAN+rVV10, with Löwdin's projections of the states", "program": "our DFT code", "known_error": "In our tests on 61 crystals, our DFT code and VASP agreed within 0.05 eV on a centre and 1 point on a share nine times in ten, but another choice of orbitals often changes a share by 10 to 60% of itself, and typically moves a centre by 0.1 eV, or by 0.3 for an early metal's d and 0.7 for a metal's p."}, "notes": ["Our DFT code projects the states on free atoms' orbitals, made orthogonal by Löwdin's method, and our own script averages over energy, so counts and shares are approximate.", "A shell's centre is the mean energy of the middle 80% of its filled states, over all its element's atoms, and its marks are the means around their 10% and 90% points. Its count includes its share of the bonds, so a formally empty shell has one too.", "Energies are from the Fermi level, and states are counted down to −17 eV. A shell may have gaps between its marks, so its centre is a mean and needn't be a level. Weight in a distant band can pull a mark far out, and the centre too.", "Densities of states are of both spins, and are converged to about 5%, except beside narrow peaks and in dips. Those at the Fermi level are averaged over about 0.1 eV, so beside a steep edge they take in its tail.", "The rest of the states lies in shells that aren't named, such as most elements' outer s, or in no orbital, as between the atoms. Most metals' empty p shells aren't projected on, so their neighbours' counts and shares take in part of that weight.", "These states are calculated without spin–orbit coupling, which would split Te 5p.", "The remaining notes are on the crystal's structure and ground state.", "r²SCAN+rVV10 can give a metal moments that are too large, or that the real one lacks, and can choose the wrong order.", "r²SCAN's large moments on Cr made several metals' volumes over 5% too large in our tests."], "caution": "The crystal's structure or ground state is in some doubt; see the notes after the results.", "structure": {"cell": {"a": 11.381}, "sites": [["Li", "4a", 0, 0, 0], ["Cr", "4c", 0.25, 0.25, 0.25], ["Cr", "16e", 0.6273, 0.6273, 0.6273], ["Te", "16e", 0.3838, 0.3838, 0.3838], ["Te", "16e", 0.865, 0.865, 0.865]], "relaxed_in": "r²SCAN+rVV10", "starting_structure": "a calculated one from the Alexandria database"}, "values": {"filled_shells": {"Cr 3d": {"electrons_per_atom": 4.9, "centre_eV": -1.99, "lower_mark_eV": -3.8, "upper_mark_eV": -0.9}, "Te 5s": {"electrons_per_atom": 1.8, "centre_eV": -11.03, "lower_mark_eV": -11.9, "upper_mark_eV": -9.0}, "Te 5p": {"electrons_per_atom": 4.5, "centre_eV": -2.64, "lower_mark_eV": -4.4, "upper_mark_eV": -0.9}}, "states_at_the_fermi_level_per_eV_per_atom": 0.18, "mean_states_per_eV_per_atom_in_ranges_from_the_fermi_level": {"−1.5 to 0 eV": 0.81, "−0.3 to 0 eV": 0.29, "0 to 0.3 eV": 0.27, "0 to 1.5 eV": 0.23}, "shares_at_the_fermi_level_percent": {"Te 5p": 55, "Cr 3d": 38, "Te 5s": 2, "the rest": 6}, "states_at_the_fermi_level_per_eV_per_atom_of_its_element": {"Cr 3d": 0.2, "Te 5s": 0.006, "Te 5p": 0.18}}, "ground_state": {"method": "r²SCAN+rVV10", "program": "our DFT code", "energy_above_hull_meV_per_atom": 46, "magnetic_order": "ferromagnetic"}, "notes_on_the_results": {"notes": ["Within 1.5 eV of the Fermi level the density of states, per eV and atom and averaged over about 0.1 eV, is highest (2.16) at −1.40 eV. It stays above half of that from −2.23 to −1.18 eV, which reaches beyond those 1.5 eV. Within 1.5 eV of the Fermi level it is lowest (0.094) at +0.70 eV.", "The remaining notes are on the crystal's structure and ground state.", "Learned potentials relaxed some other structures of this formula and put them higher, and DFT didn't calculate them, so one may still be lower.", "The Cr ions lie on a symmetry axis and, by a rough count from the net moment, may have their d level partly filled, and no run started from a Jahn–Teller distortion that alternates from ion to ion. So r²SCAN+rVV10 could have missed a gap that needs such a distortion, or an order of the orbitals or charges."]}, "run_times": {"this_property": ["Our DFT code, r²SCAN+rVV10 single point with density of states (14 atoms, 6×6×6 k-mesh, 10×10×10 k-mesh for the density of states, spin-polarised): 2.0 min on 16 vCPUs (Intel Xeon)."]}}